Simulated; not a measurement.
{"formula": "AgZnF3", "space_group": "R-3c", "property": "effective masses", "method": {"name": "r²SCAN without spin–orbit coupling or phonons, as the bare bands' conductivity masses, averaged over each edge's carriers at 300 K", "program": "The DFT code and BoltzTraP2 26.3.1", "known_error": "We have no test on bands as narrow as its holes', whose masses depend strongly on the functional, and whose real carriers often hop as small polarons, while in our tests the electrons' masses of 12 semiconductors were 8% off HSE06's."}, "notes": ["A carrier's mass is the harmonic mean over directions.", "The distance to the next band is the least at one k-point, among the states within 0.1 eV of the edge.", "Coordinates of k are in the reciprocal axes of the conventional cell.", "The remaining notes are on the crystal's structure and ground state.", "r²SCAN puts Cu's and Ag's filled d levels too high, so such a compound's gap is typically 1 to 2 eV too narrow, and can close."], "caution": "The crystal's structure or ground state is in some doubt; see the notes after the results.", "structure": {"cell": {"a": 5.628, "c": 13.583}, "sites": [["Ag", "6a", 0, 0, 0.25], ["Zn", "6b", 0, 0, 0], ["F", "18e", 0.4259, 0, 0.25]], "relaxed_in": "r²SCAN", "starting_structure": "a calculated one from the Alexandria database"}, "values": {"electron_mass_mₑ": 0.44, "electron_masses_by_direction_mₑ": {"in the ab plane": 0.42, "along c": 0.46}, "electron_density_of_states_mass_mₑ": 0.43, "effective_density_of_conduction_states_at_300_K_per_cm3": 7.1e+18, "conduction_bottom_at": "Γ", "distance_to_the_next_conduction_band_eV": 3.99, "hole_mass_mₑ": 8.6, "hole_masses_by_direction_mₑ": {"in the ab plane": 6.3, "along c": 32}, "hole_density_of_states_mass_mₑ": 30, "effective_density_of_valence_states_at_300_K_per_cm3": 4.2e+21, "valence_top_at": "zone-boundary point k = (0, 0.5, 1)", "distance_to_the_next_valence_band_eV": 0.0}, "ground_state": {"method": "r²SCAN", "program": "dft", "energy_above_hull_meV_per_atom": 0, "magnetic_order": "none"}, "notes_on_the_results": {"notes": ["The remaining notes are on the crystal's structure and ground state.", "Learned potentials relaxed some other structures of this formula and put them higher, and DFT didn't calculate them, so one may still be lower."]}, "run_times": {"this_property": ["r²SCAN single point with band energies, 3 runs (10 atoms, 4×4×4 k-mesh): from 7 s (bands at 49 k-points) to 10 s (bands at 149 k-points) on 4 vCPUs (AMD EPYC), summing to 24 s.", "r²SCAN single point with band energies, 3 runs (10 atoms, 4×4×4 k-mesh): from 8 s (bands at 320 k-points) to 11 s (bands at 290 k-points) on 16 vCPUs (AMD EPYC), summing to 29 s.", "BoltzTraP2, band interpolation and Boltzmann transport (10 atoms, 11 bands, 472 irreducible k-points): 29 s on 4 vCPUs (Intel Xeon).", "Together these used 11 vCPU-minutes."]}}